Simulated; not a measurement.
{"material": "amorphous Si₉₅B₅ oxynitride with 80% N", "nominal_atomic_percent": {"B": 2.07, "N": 46.81, "O": 11.7, "Si": 39.41}, "how_its_cells_were_made": "The learned potential PET-MAD-S 1.6 cooled 6 melts of about 100 atoms (starting temperature 3800 to 4200 K) at 100 to 120 K/ps, with its pressure corrected to DFT's, to 45% of their starting temperature, and then to 300 K in a few ps. VASP, in r²SCAN+rVV10 without spin, then relaxed each glass's atoms and volume at 0 K. Springs kept the hot anions from pairing. So fast a quench leaves more disorder than a real glass has, and the composition may really crystallise or unmix.", "cell": "Number 6 of 6. One cell's values scatter about the glass's.", "atoms_in_the_cell": {"B": 2, "N": 46, "O": 12, "Si": 39}, "structure": {"method": "A learned potential's quench, last relaxed in r²SCAN+rVV10 by our DFT code.", "cubic_cell_side_angstrom": 10.345, "positions_angstrom": {"B": [[0.75, 9.19, 2.75], [2.39, 5.85, 9.24]], "N": [[5.59, 1.93, 7.83], [1.44, 8.57, 1.58], [5.04, 8.19, 9.31], [1.73, 2.92, 1.44], [7.96, 1.61, 9.26], [1.68, 9.43, 8.99], [8.5, 5.02, 2.36], [3.22, 0.5, 6.94], [0.95, 9.58, 6.32], [7.34, 1.7, 1.7], [0.53, 5.48, 1.2], [6.86, 6.2, 4.53], [4.39, 2.4, 1.59], [8.38, 5.36, 9.77], [9.26, 7.57, 0.9], [5.5, 4.24, 5.83], [4.56, 1.62, 4.75], [1.04, 6.85, 5.9], [5.4, 0.49, 10.11], [1.7, 4.53, 9.34], [0.54, 0.58, 0.29], [3.87, 6.28, 5.14], [4.6, 8.22, 1.44], [1.57, 1.71, 5.23], [9.82, 2.34, 2.75], [3.13, 10.32, 1.24], [8.37, 10.08, 3.25], [2.71, 6.7, 10.34], [6.28, 7.18, 6.71], [3.69, 3.34, 7.53], [0.7, 0.26, 2.87], [8.77, 8.34, 5.56], [3.1, 3.8, 4.06], [7.21, 9.3, 0.71], [9.75, 3.01, 10.31], [6.72, 3.64, 0.49], [3.6, 9.74, 4.08], [5.87, 3.81, 3.25], [1.25, 4.16, 6.52], [2.91, 5.92, 7.86], [9.25, 0.76, 5.29], [0.09, 1.27, 7.9], [0.37, 4.49, 4.32], [8.9, 5.8, 6.6], [2.62, 7.06, 2.89], [6.56, 4.64, 8.21]], "O": [[3.19, 1.64, 9.45], [9.1, 3.59, 7.69], [6.46, 9.94, 5.14], [5.77, 10.33, 2.68], [0.38, 8.41, 3.8], [3.22, 8.27, 6.85], [7.57, 7.63, 8.95], [3.59, 4.98, 2.06], [8.22, 3.75, 4.43], [9.27, 9.38, 9.12], [6.63, 9.79, 7.92], [5.4, 5.83, 0.12]], "Si": [[1.59, 3.42, 5.0], [3.29, 5.7, 3.58], [0.65, 1.57, 1.68], [4.38, 7.1, 0.12], [0.14, 5.35, 5.89], [3.3, 8.83, 2.46], [0.83, 4.0, 0.36], [5.45, 3.6, 7.42], [2.36, 4.3, 7.78], [6.29, 8.18, 8.13], [3.07, 0.75, 5.19], [7.81, 6.94, 5.84], [5.55, 9.21, 0.3], [8.41, 8.42, 10.15], [8.08, 9.81, 4.92], [9.61, 0.88, 3.6], [3.16, 3.41, 2.19], [9.45, 3.9, 3.34], [4.85, 3.29, 4.56], [6.49, 0.85, 8.77], [9.38, 2.37, 8.68], [0.18, 10.34, 9.07], [5.52, 6.01, 5.63], [1.67, 6.81, 1.42], [3.87, 1.71, 7.96], [2.32, 9.47, 7.41], [2.73, 6.81, 6.41], [1.82, 9.76, 0.35], [6.67, 5.0, 9.89], [8.04, 2.54, 0.38], [9.17, 5.94, 0.96], [7.27, 4.81, 3.61], [7.28, 0.03, 2.02], [4.02, 1.17, 0.45], [5.21, 0.09, 4.18], [8.29, 4.97, 8.04], [6.03, 2.86, 1.81], [0.21, 8.3, 5.42], [0.33, 0.84, 6.23]]}}, "density": {"method": "The volume that VASP's r²SCAN+rVV10 gave after the learned potential's quench.", "known_error": "It was 4% from the measured density (root mean square) in 45 oxide glasses and dense films.", "g_per_cm3": 2.93}, "thermal_conductivity": {"method": "Calculated by the harmonic theory of Allen and Feldman, in r²SCAN+rVV10 without spin, by our plane-wave PAW DFT code. That relaxed the cell's atoms again at its volume, to 0.003 eV/Å, and found its force constants by perturbation theory, at 500 eV and Γ. They were interpolated to 4×4×4 wavevectors, with the long-ranged forces of the Born charges. A mode's diffusivity sums its couplings to the others by the heat flux, and we gave that sum's delta function a Gaussian's standard deviation of 1.9 meV, which is four spacings of the lower half of the modes. The modes have Bose–Einstein statistics, and the structure is frozen at every temperature. Anharmonicity, the long free paths of sound waves, any electrons' heat and a film's interfaces are left out.", "known_error": "It usually reads low, and it failed its check on films. For about 55 bulk oxide glasses at room temperature, it gave a median 0.8 of the measured value, and 0.65 to 1.1 for eight in ten. About a quarter of those were measured as diffusivities, which we multiplied by our own heat capacities. For 19 oxide and nitride films the median was 0.8 too, but that range was 0.5 to 1.6, and it predicted the changes between one laboratory's films no better than assuming none. In–Zn and In–Ga–Zn oxides read 0.45 to 0.75, and no oxide of Hf or Zr could be checked. Other temperatures are nearly unchecked, and the cold values can be much lower still, as Si₃N₄'s was at 100 K.", "cautions": ["Some of these results are doubtful; see the notes after them."], "at_300_k_w_per_m_k": 1.35, "along_x_y_and_z_at_300_k_w_per_m_k": [1.39, 1.4, 1.25], "by_temperature_w_per_m_k": {"100 K": 0.484, "150 K": 0.788, "200 K": 1.03, "250 K": 1.21, "300 K": 1.35, "400 K": 1.53, "500 K": 1.65, "600 K": 1.72}, "notes_on_the_results": {"cautions": ["In this cell, halving or doubling the Gaussian changes the value at 100 K by 15%."]}}, "dielectric_response": {"method": "Perturbation theory in r²SCAN+rVV10 by our DFT code, on a shifted 2×2×2 mesh, with the ions' part from the harmonic modes at Γ. One soft mode can dominate that part in a cell.", "known_error": "These weren't themselves checked against measurements. In 356 oxide cells both constants were a median 2% above those of a method in VASP, whose static constant erred by about 25% against measured oxides. That one was 1.6 to 1.8 times too high for five of nine films with much La or Zr, and only 0.4 to 0.6 of the four highest measured constants, those of Nb₂O₅, SrTa₂O₆, LaLuO₃ and a bismuth borate.", "electronic_dielectric_constant": 3.73, "static_dielectric_constant": 7.4, "mean_born_charges_e": {"B": 2.12, "N": -2.36, "O": -1.95, "Si": 3.27}}, "run_times": ["r²SCAN+rVV10 relaxation, perturbation theory with a field and Allen–Feldman sums in our DFT code (99 atoms): 303 s on 16 vCPUs (AMD EPYC)."]}